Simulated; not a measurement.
{"molecule": "Rh(OH)3", "what": "How trihydroxorhodium ionises, takes up an electron and breaks into ions, in the gas", "formula": "H3O3Rh", "ligands": {"OH": "hydroxo"}, "about": "Each species is calculated as one molecule in vacuum, in its lowest form found. Molecules are chosen to fill series, and some have never been made.", "series": ["The ions of M(OH)3, in the gas", "The ions of RhX3, in the gas", "The ions of RhF₃₋ₙ(OH)ₙ, in the gas", "The ions of RhCl₃₋ₙ(OH)ₙ, in the gas", "The ions of Rh(OH)ₙ, in the gas", "Ions by the loss of OH from M(OH)3, in the gas", "Ions by the loss of X from RhX3, in the gas", "Ions by the loss of OH from Rh(OH)ₙ, in the gas"], "method": {"program": "PySCF 2.15.1, with density fitting. Our own code converges most of its orbitals, by direct minimisation, moves the atoms, and does some of its sums in a faster order.", "structures": "Relaxed in ωB97X-D3(BJ) and def2-TZVP (def2-SVP on C and H past 12 atoms), with core potentials beyond Kr, and with diffuse s and p functions for an anion. Differences of its forces gave the harmonic vibrations. Hirshfeld's charges and spins rest on spherical, spin-restricted Hartree–Fock atoms in their ground configurations, with fractional fillings.", "search": "A neutral's shapes, conformers and spins were searched with the learned potential OrbMol-v2, and then with DFT. Each ion was relaxed in its likely spins, first in def2-SVP, from the neutral's structure, from forms that the potential proposed and, with up to 8 atoms, from stretched and bent ones. It's the lowest form that any start reached, even if its bonds changed. Other isomers weren't searched for, and may lie lower.", "energies": "Differences of single points on those structures, with all electrons and scalar relativity (X2C), in x2c-TZVPPall with diffuse s, p and d functions (on H, x2c-TZVPall with a diffuse s). Each electronic state is the lowest found in ωB97X-D3(BJ), and the other methods start from it. Open shells are unrestricted, and so is a singlet where that was found to lower it. The main method is ωB97M-V, whose VV10 term is added after convergence, and B2GP-PLYP is a double hybrid. Each species has the spin that is lowest in ωB97M-V, unless all three other functionals put another lower. PBE0, and r²SCAN more so, tend to spread a hole or an extra electron too widely, which makes such ions too stable. An anion counts only if it holds its electron, in ωB97M-V and at its own structure, since the energy of one that doesn't depends on the basis.", "CCSD(T)": "On BHandHLYP's determinant of the same state, in x2c-QZVPPall with diffuse s to f functions (on H, x2c-TZVPPall with diffuse s and p). The empty orbitals are cut to the natural ones with fillings over about 10⁻⁴, and MP2 adds the rest. The valence is correlated, with the outer core of groups 1 to 12 and the filled d shell of groups 13 and 14. It isn't extrapolated to a complete basis.", "shared_terms": "Every method's value includes the same spin–orbit shift, from two-component X2C with Boettger's screening, in a split-valence basis, with 30% exact and 70% non-collinear Slater exchange, whose spin part is scaled where a transition metal's spin would otherwise change. In tests that scaling itself lowered a state by up to 0.14 eV (2% of an ionisation energy), and which states had it isn't recorded. The shift can also miss much of a degenerate level's lowering, which matters most in small radicals of heavy metals. Adiabatic values and thresholds are for 0 K, with the same unscaled zero-point energies. Vertical ones have none. An affinity is positive where the anion lies below the neutral.", "neutrals_whose_search_was_refined_in_PBE0-D3(BJ)_in_dft": ["OH"]}, "checks_against_measurements": ["On 24 measured vertical ionisation energies of transition metals' compounds (d⁰ and d¹⁰ halides and oxides, metallocenes and two carbonyls), ωB97M-V is off by a mean of 0.22 eV (2.3%), which passes the limit of 5% that was set beforehand, as do its trends. It had no case like this one, so this counts as unchecked.", "On 23 measured adiabatic ionisation energies of transition metals' compounds (small oxides, carbonyls, Cp compounds and three monofluorides), ωB97M-V is off by a mean of 0.22 eV (2.9%), which passes the limit of 5% that was set beforehand, as do its trends. It had no case like this one, so this counts as unchecked.", "On 36 measured adiabatic electron affinities of transition metals' compounds (mostly oxides and carbonyls, with only two halides), ωB97M-V is off by a mean of 0.20 eV (9.8%), which passes the limit of 12% that was set beforehand, as do its trends. It had no case like this one, so this counts as unchecked.", "On 14 measured vertical detachment energies (two thirds of them of metal halides' closed-shell anions), ωB97M-V is off by a mean of 0.13 eV (2.7%), but that is too few to judge. It gave no value for 1 more. Its mean signed error is -2.0%, and its largest is 0.22 eV. Its differences between related molecules are 17% off, and 5 of the 5 that are clearly not zero have the right sign. The other methods' mean errors are PBE0-D3(BJ) 11.1% on 14, r²SCAN-D4 15.0% on 14, B2GP-PLYP-D3(BJ) 5.4% on 14, CCSD(T) 1.2% on 14.", "On 16 measured thresholds of dissociative ionisation (of halomethanes, three hydrides and three carbonyls), ωB97M-V is off by a mean of 0.25 eV (2.1%), which passes the limit of 3% that was set beforehand, as do its trends. It had no case like this one, so this counts as unchecked.", "Vertical affinities and the other thresholds have no check of their own."], "check_of_the_search": "120 of these molecules, of up to 25 atoms, were drawn at random and calculated again from other starts, with twice the search. Of 63 main-group ones, 59 kept their ionisation energies and adiabatic affinity within 0.05 eV (about 0.5% of an ionisation energy), and in 1 a value changed by over 0.2 eV or only one search found the ion. Of 57 with a transition metal, 54 kept their ionisation energies and adiabatic affinity within 0.05 eV (about 0.5% of an ionisation energy), and in none a value changed by over 0.2 eV or only one search found the ion.", "check_in_a_second_code": "Psi4 1.11 repeated ωB97M-V's single points for 56 small molecules drawn at random, from its own first guess and with no search for the electronic state. Of 99 adiabatic ionisation energies and affinities, 88 agree within 0.02 eV (about 0.2% of an ionisation energy, or 1% of an affinity), and 9 differ by over 0.1 eV. In 8 of those Psi4's total energies are the higher, as they would be if it stopped in a higher state. The median difference is 0.3 meV. ", "doubts": ["Some of these results are doubtful; see the notes after them."], "ionisation": {"vertical_ionisation_energy": {"eV": {"ωB97M-V": 9.43, "PBE0-D3(BJ)": 9.22, "r²SCAN-D4": 8.95, "B2GP-PLYP-D3(BJ)": 9.19, "CCSD(T)": 9.33}, "agreement": "They agree on its sign, and span 0.48 eV (5% of ωB97M-V's).", "of_which_eV": {"spin–orbit": -0.04}}, "adiabatic_ionisation_energy": {"eV": {"ωB97M-V": 9.21, "PBE0-D3(BJ)": 9.0, "r²SCAN-D4": 8.77, "B2GP-PLYP-D3(BJ)": 9.01, "CCSD(T)": 9.17}, "agreement": "They agree on its sign, and span 0.44 eV (5% of ωB97M-V's).", "of_which_eV": {"zero-point": 0.01, "spin–orbit": -0.02}}, "the_ion's_relaxation_from_the_neutral's_structure_in_ωB97M-V_eV": -0.26, "the_orbital_that_is_emptied_in_ωB97M-V": {"percent_on": {"Rh 4d": 75, "Rh 5s": 13, "O 2p": 10}, "rms_radius_Å": 1.2, "without_that_electron_it_is_a": "doublet"}}, "attachment": {"vertical_electron_affinity": {"eV": {"ωB97M-V": 0.93, "PBE0-D3(BJ)": 0.82, "r²SCAN-D4": 0.67, "B2GP-PLYP-D3(BJ)": 0.75, "CCSD(T)": 0.86}, "agreement": "They agree on its sign, and span 0.26 eV (28% of ωB97M-V's).", "of_which_eV": {"spin–orbit": 0.06}}, "adiabatic_electron_affinity": {"eV": {"ωB97M-V": 2.24, "PBE0-D3(BJ)": 1.97, "r²SCAN-D4": 1.8, "B2GP-PLYP-D3(BJ)": 1.9, "CCSD(T)": 2.02}, "agreement": "They agree on its sign, and span 0.44 eV (20% of ωB97M-V's).", "of_which_eV": {"zero-point": 0.08, "spin–orbit": 0.02}}, "anion's_vertical_detachment_energy": {"eV": {"ωB97M-V": 2.99, "PBE0-D3(BJ)": 2.72, "r²SCAN-D4": 2.49, "B2GP-PLYP-D3(BJ)": 2.86, "CCSD(T)": 2.94}, "agreement": "They agree on its sign, and span 0.50 eV (17% of ωB97M-V's).", "of_which_eV": {"spin–orbit": -0.02}}, "the_ion's_relaxation_from_the_neutral's_structure_in_ωB97M-V_eV": -1.28, "the_extra_electron's_orbital_in_the_relaxed_anion_in_ωB97M-V": {"percent_on": {"Rh 4d": 79, "O 2p": 11, "Rh 5s": 7}, "rms_radius_Å": 1.2, "without_that_electron_it_is_a": "triplet"}}, "breaking": {"a_threshold_is": "The least energy that an electron has to bring, for two parts at rest in their lowest forms. An ion can appear later than that, since no barrier or rate of breaking is calculated, and attachment happens only at the molecule's resonances, which aren't calculated either. A negative threshold means that the step gives out energy. To break a bond into neutrals or an ion pair, an electron usually has to excite the molecule first, which can take several eV more than the energy given. Only the breaks that are listed were calculated, and another, such as one within a ligand or the loss of H2 or HX, may need less.", "breaks": [{"parts": [{"species": "Rh(OH)2", "name": "dihydroxorhodium", "spins": {"Rh(OH)2": "quartet", "Rh(OH)2⁺": "singlet", "Rh(OH)2⁻": "triplet"}, "in_ωB97M-V_eV": {"adiabatic ionisation energy": 9.16, "adiabatic electron affinity": 1.94}}, {"species": "OH", "name": "hydroxyl radical", "spins": {"OH": "doublet", "OH⁺": "triplet", "OH⁻": "singlet"}, "in_ωB97M-V_eV": {"adiabatic ionisation energy": 12.98, "adiabatic electron affinity": 1.7}}], "thresholds": [{"bond dissociation energy at 0 K": "Rh(OH)3 → Rh(OH)2 + OH", "eV": {"ωB97M-V": 2.53, "PBE0-D3(BJ)": 2.64, "r²SCAN-D4": 3.08, "B2GP-PLYP-D3(BJ)": 2.87, "CCSD(T)": 2.9}, "agreement": "They agree on its sign, and span 0.55 eV (22% of ωB97M-V's).", "of_which_eV": {"zero-point": -0.26, "spin–orbit": 0.0}}, {"dissociative ionisation": "e⁻ + Rh(OH)3 → Rh(OH)2⁺ + OH + 2 e⁻", "eV": {"ωB97M-V": 11.69, "PBE0-D3(BJ)": 11.8, "r²SCAN-D4": 12.0, "B2GP-PLYP-D3(BJ)": 11.88, "CCSD(T)": 11.9}, "agreement": "They agree on its sign, and span 0.31 eV (3% of ωB97M-V's).", "of_which_eV": {"zero-point": -0.17, "spin–orbit": -0.04}, "dissociation_energy_of_Rh(OH)3⁺_into_these_in_ωB97M-V_eV": 2.49}, {"dissociative ionisation": "e⁻ + Rh(OH)3 → Rh(OH)2 + OH⁺ + 2 e⁻", "eV": {"ωB97M-V": 15.51, "PBE0-D3(BJ)": 15.6, "r²SCAN-D4": 16.08, "B2GP-PLYP-D3(BJ)": 15.8, "CCSD(T)": 15.82}, "agreement": "They agree on its sign, and span 0.57 eV (4% of ωB97M-V's).", "of_which_eV": {"zero-point": -0.3, "spin–orbit": 0.0}, "dissociation_energy_of_Rh(OH)3⁺_into_these_in_ωB97M-V_eV": 6.3}, {"dissociative attachment": "e⁻ + Rh(OH)3 → Rh(OH)2⁻ + OH", "eV": {"ωB97M-V": 0.6, "PBE0-D3(BJ)": 0.81, "r²SCAN-D4": 1.13, "B2GP-PLYP-D3(BJ)": 0.81, "CCSD(T)": 0.77}, "agreement": "They agree on its sign, and span 0.53 eV (88% of ωB97M-V's).", "of_which_eV": {"zero-point": -0.28, "spin–orbit": -0.03}, "dissociation_energy_of_Rh(OH)3⁻_into_these_in_ωB97M-V_eV": 2.84}, {"dissociative attachment": "e⁻ + Rh(OH)3 → Rh(OH)2 + OH⁻", "eV": {"ωB97M-V": 0.83, "PBE0-D3(BJ)": 1.06, "r²SCAN-D4": 1.47, "B2GP-PLYP-D3(BJ)": 1.13, "CCSD(T)": 1.12}, "agreement": "They agree on its sign, and span 0.64 eV (77% of ωB97M-V's).", "of_which_eV": {"zero-point": -0.25, "spin–orbit": 0.0}, "dissociation_energy_of_Rh(OH)3⁻_into_these_in_ωB97M-V_eV": 3.07}, {"ion pair": "e⁻ + Rh(OH)3 → Rh(OH)2⁺ + OH⁻ + e⁻", "eV": {"ωB97M-V": 9.99, "PBE0-D3(BJ)": 10.22, "r²SCAN-D4": 10.39, "B2GP-PLYP-D3(BJ)": 10.14, "CCSD(T)": 10.12}, "agreement": "They agree on its sign, and span 0.40 eV (4% of ωB97M-V's).", "of_which_eV": {"zero-point": -0.16, "spin–orbit": -0.04}}]}], "notes": ["In ωB97M-V the lowest dissociative ionisation here is e⁻ + Rh(OH)3 → Rh(OH)2⁺ + OH + 2 e⁻, at 11.69 eV. It's the lowest in the other methods too.", "In ωB97M-V the lowest dissociative attachment here is e⁻ + Rh(OH)3 → Rh(OH)2⁻ + OH, at 0.60 eV. It's the lowest in the other methods too."]}, "structures": [{"species": "Rh(OH)3", "spin": "singlet", "spins_relaxed": ["singlet", "triplet", "quintet"], "electronic_energies_of_other_low_spins_over_this_one_eV": {"triplet": {"ωB97M-V": 0.45, "PBE0-D3(BJ)": 0.42, "r²SCAN-D4": 0.41, "B2GP-PLYP-D3(BJ)": 0.6}}, "starts_relaxed": {"by the learned potential": 82, "by DFT": 19}, "in_ωB97X-D3(BJ)": {"parts": [{"part": "Rh", "count": 1, "Hirshfeld_charge_e": 0.5}, {"part": "OH", "count": 3, "distances_Å": {"Rh–O": 1.823}, "Hirshfeld_charge_e": -0.17}], "angles_degrees": {"O–Rh–O": [120]}, "zero_point_energy_eV": 1.157, "harmonic_wavenumbers_cm⁻¹": "160 180 181 549 632 632 705 715 715 918 936 937 3800 3801 3806", "atoms_Å": "Rh 0.000 0.000 0.000; O -0.203 -1.625 -0.800; H 0.629 -1.956 -1.165; O 0.594 0.086 1.721; H 1.558 0.039 1.775; O -0.040 1.514 -1.014; H 0.819 1.706 -1.414"}}, {"species": "Rh(OH)3⁺", "spin": "doublet", "⟨S²⟩_in_ωB97M-V": 0.75, "spins_relaxed": ["doublet", "quartet", "sextet"], "starts_relaxed": {"by the learned potential": 60, "by DFT": 14}, "in_ωB97X-D3(BJ)": {"parts": [{"part": "Rh", "count": 1, "Hirshfeld_charge_e": 0.95, "Hirshfeld_spin": 0.85}, {"part": "OH", "count": 2, "distances_Å": {"Rh–O": 1.786}, "Hirshfeld_charge_e": 0.01, "Hirshfeld_spin": 0.04}, {"part": "OH", "count": 1, "distances_Å": {"Rh–O": 1.783}, "Hirshfeld_charge_e": 0.02, "Hirshfeld_spin": 0.07}], "angles_degrees": {"O–Rh–O": [119, 120]}, "zero_point_energy_eV": 1.168, "harmonic_wavenumbers_cm⁻¹": "199 201 214 565 617 664 770 794 800 937 938 1008 3705 3709 3722", "atoms_Å": "Rh 0.000 0.000 0.000; O -0.185 0.050 1.776; H 0.193 0.823 2.235; O 1.337 -0.947 -0.711; H 2.147 -0.456 -0.946; O -1.160 0.852 -1.053; H -1.953 0.369 -1.347"}}, {"species": "Rh(OH)3⁻", "spin": "doublet", "⟨S²⟩_in_ωB97M-V": 0.76, "spins_relaxed": ["doublet", "quartet"], "starts_relaxed": {"by the learned potential": 56, "by DFT": 14}, "in_ωB97X-D3(BJ)": {"parts": [{"part": "Rh", "count": 1, "Hirshfeld_charge_e": 0.23, "Hirshfeld_spin": 0.81}, {"part": "OH", "count": 1, "distances_Å": {"Rh–O": 1.985}, "Hirshfeld_charge_e": -0.39, "Hirshfeld_spin": -0.01}, {"part": "OH", "count": 2, "distances_Å": {"Rh–O": 1.949}, "Hirshfeld_charge_e": -0.42, "Hirshfeld_spin": 0.1}], "angles_degrees": {"O–Rh–O": [93, 175]}, "zero_point_energy_eV": 1.077, "harmonic_wavenumbers_cm⁻¹": "137 148 199 220 425 518 529 563 569 816 847 888 3838 3840 3842", "atoms_Å": "Rh 0.000 0.000 0.000; O -0.105 -1.769 -0.893; H 0.797 -1.927 -1.191; O 0.383 -0.801 1.735; H 0.320 -1.753 1.606; O -0.416 0.955 -1.647; H -0.605 0.278 -2.305"}}], "notes_on_the_results": {"doubts": ["ωB97M-V is 0.36 eV from CCSD(T) for Rh(OH)3 → Rh(OH)2 + OH, so the main value is unsure.", "CCSD(T) is unsure, since its triples move it by 0.73 eV for e⁻ + Rh(OH)3 → Rh(OH)2 + OH⁺ + 2 e⁻ (and over 0.6 eV for 1 more threshold).", "The triplet of Rh(OH)2⁺ lies too close to its singlet to be sure of its spin."]}, "run_times": ["search over shapes, conformers and spins, with the learned potential OrbMol-v2, 2 runs (5 to 7 atoms): 24 to 79 s each on 4 vCPUs (Intel Xeon).", "ωB97X-D3(BJ) relaxations of a neutral species, with its vibrations, and its single points in four functionals and with spin–orbit coupling, and its ions at that structure, its Hartree–Fock orbitals and its dipole in small fields, in PySCF, 3 runs (2 to 7 atoms): 21 to 1,519 s each on 4 vCPUs (AMD EPYC, Intel Xeon).", "CCSD(T) in a quadruple-zeta basis, in PySCF, 6 runs (7 atoms): 178 to 1,086 s each on 16 vCPUs (AMD EPYC).", "search over the ions' shapes, conformers and spins, with the learned potential OrbMol-v2, 2 runs (5 to 7 atoms): 77 to 100 s each on 4 vCPUs (AMD EPYC, Intel Xeon).", "ωB97X-D3(BJ) relaxations of a cation, with its vibrations, and its single points in four functionals and with spin–orbit coupling, in PySCF, 3 runs (2 to 7 atoms): 16 to 1,071 s each on 4 vCPUs (AMD EPYC).", "ωB97X-D3(BJ) relaxations of an anion, with its vibrations, and its single points in four functionals and with spin–orbit coupling, in PySCF, 3 runs (2 to 7 atoms): 16 to 1,811 s each on 4 vCPUs (AMD EPYC).", "CCSD(T) in a quadruple-zeta basis, in PySCF, 6 runs (5 atoms): 52 to 925 s each on 8 vCPUs (AMD EPYC, Intel Xeon).", "CCSD(T) in a quadruple-zeta basis, in PySCF, 3 runs (2 atoms): 8 s each on 4 vCPUs (AMD EPYC).", "a repeat of a neutral's Hartree–Fock orbitals, in PySCF (7 atoms): 10 s on 16 vCPUs (AMD EPYC)."]}